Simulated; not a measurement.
{"formula": "SbF5", "space_group": "C2/c", "property": "band gap", "method": {"name": "HSE06, without phonons or spin–orbit coupling, but for the values that name the coupling", "program": "dft"}, "notes": ["The change that spin–orbit coupling makes to the gap is from HSE06 made self-consistent with it.", "Coordinates of k are in the reciprocal axes of the conventional cell."], "structure": {"cell": {"a": 5.103, "b": 9.322, "c": 7.251, "beta": 106.2}, "sites": [["Sb", "4c", 0.25, 0.25, 0], ["F", "4e", 0, 0.6739, 0.25], ["F", "8f", 0.039, 0.1511, 0.4509], ["F", "8f", 0.1766, 0.4072, 0.1342]], "relaxed_in": "r²SCAN+rVV10", "starting_structure": "a calculated one from the Alexandria database"}, "values": {"band_gap_eV": 6.33, "gap_type": "indirect, but nearly direct", "valence_top_at": "zone-boundary point k = (0.5, 0.5, −0.5)", "conduction_bottom_at": "Γ", "least_direct_gap_eV": 6.34, "least_direct_gap_at": "Γ", "band_gap_with_spin_orbit_eV": 6.33, "least_direct_gap_with_spin_orbit_eV": 6.35}, "ground_state": {"method": "r²SCAN+rVV10", "program": "dft", "energy_above_hull_meV_per_atom": 10, "band_gap_eV": 4.81, "band_gap_with_spin_orbit_eV": 4.82, "magnetic_order": "none"}, "notes_on_the_results": {"notes": ["The remaining notes are on the crystal's structure and ground state.", "The crystal's relaxation began in space group P2_1/c with 24 atoms in the primitive cell, and ended within 0.03 Å of the higher symmetry of space group C2/c.", "The crystal lies 10 meV per atom above another structure of this formula, one built by analogy with a form of BiF₅, in space group I4/m."], "on_the_method": {"known_error": "In our tests on 19 halides to which it gave over 6 eV, HSE06 was 2 eV narrower than the measured gap on average."}}, "run_times": {"this_property": ["HSE06 single point with band energies, 2 runs (12 atoms): 9 s (24 k-points, bands at 1 k-point) and 16 s (45 k-points, bands at 6 k-points) on 16 vCPUs (AMD EPYC).", "HSE06+SOC single point with band energies (12 atoms, 24 k-points, bands at 1 k-point): 39 s on 16 vCPUs (AMD EPYC).", "Together these used 17 vCPU-minutes."]}}